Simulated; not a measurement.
{"formula": "CuGaSn", "space_group": "R-3m", "property": "plasma frequency and Fermi velocity", "method": {"name": "r²SCAN", "program": "The DFT code and BoltzTraP2 26.3.1", "known_error": "In our tests on 28 metals, its plasma frequencies missed the measured ones by 13% in the median and were mostly too high, most of all in the magnets Fe and FeSn, at 1.7 and 2.6 times the measured."}, "notes": ["BoltzTraP2 interpolated the bands from 512 irreducible k-points. The sums over the Fermi surface are at 300 K, without spin–orbit coupling. The plasma frequency is Drude's, unscreened. All electrons are taken to have one mean free path λ, which isn't calculated. Correlations that make electrons heavier are left out.", "The remaining notes are on the crystal's structure and ground state.", "r²SCAN puts grey tin, the reference for Sn, about 0.1 eV per atom too far below white tin, the metal (against the real difference in Mehl et al., arXiv:2010.07168). So a metal's formation energy can be about 0.1 eV too high for each Sn atom, as our fit to measured intermetallics also finds, with a wide scatter. That changes its energy above the hull only where elemental Sn is a competing phase."], "values": {"plasma_frequency_eV": 7.76, "rms_fermi_velocity_1e5_m_per_s": 11.5, "resistivity_times_mean_free_path_1e-16_ohm_m2": 9.9, "lowest_plasma_frequency_eV": 7.63, "highest_plasma_frequency_eV": 8.0, "resistivity_times_mean_free_path_along_best_axis_1e-16_ohm_m2": 9.49, "resistivity_times_mean_free_path_along_worst_axis_1e-16_ohm_m2": 10.1}, "structure": {"cell": {"a": 4.313, "c": 21.191}, "sites": [["Cu", "6c", 0, 0, 0.2453], ["Ga", "6c", 0, 0, 0.1289], ["Sn", "6c", 0, 0, 0.3798]], "relaxed_in": "r²SCAN", "starting_structure": "a calculated one from the Alexandria database"}, "ground_state": {"method": "r²SCAN", "program": "dft", "energy_above_hull_meV_per_atom": 88, "magnetic_order": "none"}, "notes_on_the_results": {"notes": ["The plasma frequency is 7.63 eV in the ab plane and 8.00 along c, with a root mean square of 7.76. On their own k-mesh, these sums have 0.33 states per eV and atom at the Fermi level.", "The resistivity times λ is 10.1 × 10⁻¹⁶ Ω m² in the ab plane and 9.49 along c, with a harmonic mean of 9.90."]}, "run_times": {"this_property": ["r²SCAN single point with band energies, 2 runs (6 atoms, 500 k-points): 7 s (bands at 98 k-points) and 8 s (bands at 213 k-points) on 4 vCPUs (AMD EPYC).", "r²SCAN single point with band energies, 3 runs (6 atoms, 500 k-points): from 8 s (bands at 320 k-points) to 14 s (bands at 512 k-points) on 16 vCPUs (Intel Xeon), summing to 31 s.", "BoltzTraP2, band interpolation and Boltzmann transport, 3 runs (6 atoms, 7 bands): from 14 s (213 irreducible k-points) to 15 s (512 irreducible k-points) on 4 vCPUs (Intel Xeon), summing to 44 s.", "Together these used 12 vCPU-minutes."]}}